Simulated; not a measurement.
{"material": "amorphous In₇₆Ga₁₁Si₇Zn₆ oxide", "family": "amorphous oxide semiconductors", "design": {"base": "In", "second": "Ga", "second_percent": 11, "third": "Zn", "third_percent": 6, "fourth": "Si", "fourth_percent": 7}, "nominal_atomic_percent": {"Ga": 4.39, "In": 30.34, "O": 60.08, "Si": 2.79, "Zn": 2.4}, "method": "One cell of this glass, which learned potentials quenched from the melt and DFT then relaxed. One cell's values scatter about the glass's. Springs kept the hot anions from pairing. So fast a quench leaves more disorder than a real glass has, and the composition may really crystallise or unmix. VASP then calculated the cells in r²SCAN+rVV10 at one k-point, without spin. A cell counts as relaxed if no force is over 0.15 eV/Å. A learned potential proposes how the ions follow a strain or a field, and directions in which it slides are pinned. That can leave one cell's modulus a fifth too high. The moduli are Voigt's averages, an upper bound. Neighbours are counted within 1.32 times the cation's usual distance to its three nearest anions, and their means are over the cations. The mean bond length averages each kind of bond's median. The formation energy is from the elements' crystals and molecules, whose runs had their own cutoff and k-meshes, with no correction. The electrons' responses are plain r²SCAN's. ε∞ is from our DFT code, by perturbation theory on a 3×3×3 mesh, with the cells as VASP had relaxed them. The ions' part of κ is VASP's, with Born charges from a finite field at one k-point. The spectrum is VASP's, of independent electrons on a 3×3×3 mesh, with the empty bands raised by HSE06's shift. Tauc's line is fitted where α is 30,000 to 200,000 per cm, and no gap is given where it ends well below the cells' lowest transitions. The index is at 633 nm, from our DFT code's ε∞, with that spectrum's dispersion.", "check_against_measurements": {"summary": "Against measurements on dense films and bulk glasses of oxides and oxynitrides, this method's mean error, and its root-mean-square error in a change, were: density 1% low and 5% (45 cases); Young's modulus 18% low and 21% (29 cases); index 1% high and 3% (34 cases); dielectric constant κ 3% low and 37% (76 cases); Tauc gap 13% low and 23% (31 cases, and 1 with no value). Over amorphous materials of all sorts, they were 1% high and 2% for 50 bond lengths, and 1% high and 13% for 53 coordination numbers. No formation energy or thermal conductivity was compared. Those cases had ε∞ from VASP's finite field at one k-point, so the index and κ with our DFT code's ε∞ haven't been compared with measurements.", "properties": {"density": {"bar": "met", "least_change_taken_as_resolved": "12%"}, "Young's modulus": {"bar": "missed, with an error in a change of 21% (23% among films), against a bar of 11% and 64% for predicting no change", "least_change_taken_as_resolved": "26%"}, "refractive index": {"bar": "missed, with an error in a change of 4.1% among films, against a bar of 3.5% and 19% for predicting no change", "least_change_taken_as_resolved": "7%"}, "dielectric constant κ": {"bar": "missed, with an error in a change of 37% (45% among films), against a bar of 15% and 90% for predicting no change", "least_change_taken_as_resolved": "57%"}, "mean bond length": {"bar": "missed, with an error in a change of 2.7% among films, against a bar of 2% and 22% for predicting no change", "least_change_taken_as_resolved": "4%"}, "mean coordination number": {"bar": "missed, with an error in a change of 13% (15% among films), against a bar of 10% and 69% for predicting no change", "least_change_taken_as_resolved": "17%"}}}, "atoms_in_the_cell": {"Ga": 4, "In": 30, "O": 60, "Si": 3, "Zn": 3}, "density_g_per_cm3": 6.297, "youngs_modulus_gpa": 97.09, "mean_coordination": 5.275, "mean_bond_length_angstrom": 2.097, "formation_energy_ev_per_atom": -1.886, "static_dielectric_constant": 14.119, "refractive_index": 2.097, "bulk_modulus_gpa": 99.179, "shear_modulus_gpa": 36.313, "electronic_dielectric_constant": 4.167, "hse06_gap_between_levels_at_gamma_ev": 2.359, "failures": [], "structure_from_the_learned_potential": {"cubic_cell_side_angstrom": 10.97, "positions_angstrom": {"Ga": [[4.388, 8.634, 9.775], [9.33, 1.631, 3.716], [2.82, 3.362, 4.205], [7.696, 3.198, 9.192]], "In": [[3.532, 9.18, 4.536], [4.926, 5.972, 3.176], [2.142, 2.997, 9.91], [1.985, 9.018, 1.573], [1.518, 6.718, 4.262], [5.654, 9.057, 1.63], [10.679, 9.78, 4.512], [8.036, 5.619, 6.632], [4.787, 2.434, 6.682], [10.472, 4.095, 4.941], [9.143, 9.396, 1.617], [0.797, 1.319, 2.243], [5.219, 3.768, 0.788], [8.896, 8.929, 7.262], [8.575, 6.434, 3.483], [10.01, 3.793, 1.138], [2.301, 4.844, 7.22], [7.068, 1.058, 1.31], [7.677, 5.965, 0.387], [2.096, 6.514, 10.408], [2.247, 10.931, 8.299], [3.81, 0.949, 1.721], [10.824, 2.527, 7.518], [9.968, 0.652, 10.035], [5.097, 1.084, 9.607], [5.143, 5.433, 8.638], [6.482, 3.345, 3.764], [7.815, 1.201, 6.631], [5.691, 8.882, 7.21], [7.212, 9.164, 4.413]], "O": [[10.385, 1.856, 0.706], [3.579, 7.161, 4.143], [1.762, 4.832, 3.346], [9.146, 8.453, 3.529], [5.928, 5.307, 10.519], [7.005, 4.531, 8.049], [8.995, 1.877, 8.486], [8.947, 4.415, 10.181], [1.231, 4.214, 0.653], [2.547, 2.393, 2.646], [3.45, 1.78, 8.316], [0.83, 4.083, 8.623], [3.92, 9.779, 2.572], [9.476, 2.07, 5.498], [4.673, 7.453, 8.313], [1.533, 6.637, 1.523], [4.304, 4.415, 7.031], [0.236, 7.079, 9.693], [2.001, 0.087, 1.09], [3.834, 2.38, 10.919], [9.915, 9.562, 9.155], [1.484, 3.657, 5.639], [5.395, 9.656, 5.355], [0.079, 9.129, 0.5], [1.049, 1.008, 6.771], [1.739, 6.607, 6.379], [6.453, 4.889, 2.168], [8.442, 10.413, 5.663], [8.034, 2.322, 2.677], [9.82, 4.352, 6.959], [4.325, 10.153, 8.722], [8.373, 10.784, 0.134], [9.344, 6.831, 7.783], [1.198, 0.433, 4.224], [4.51, 4.178, 4.228], [7.178, 10.194, 2.521], [7.898, 4.868, 4.684], [0.837, 1.36, 9.305], [10.741, 8.907, 6.324], [6.439, 7.536, 3.064], [1.377, 8.723, 3.608], [9.979, 0.058, 2.927], [5.928, 8.336, 10.717], [9.224, 5.547, 1.762], [7.323, 7.686, 6.15], [10.587, 2.976, 3.162], [7.258, 9.732, 8.278], [2.726, 10.293, 6.099], [6.387, 2.08, 5.394], [3.298, 1.766, 5.266], [5.327, 0.016, 0.451], [3.104, 5.094, 9.361], [6.731, 2.478, 10.624], [5.443, 2.167, 2.236], [6.329, 1.787, 8.063], [10.436, 6.179, 4.662], [8.432, 7.884, 0.326], [3.234, 8.115, 0.111], [3.664, 5.117, 1.505], [1.57, 9.235, 9.212]], "Si": [[2.06, 5.099, 1.775], [2.067, 0.722, 5.542], [0.175, 8.733, 9.853]], "Zn": [[10.171, 5.375, 8.9], [10.899, 7.0, 6.634], [7.607, 9.174, 10.081]]}}, "structure_relaxed_by_dft": {"cubic_cell_side_angstrom": 10.939, "positions_angstrom": {"Ga": [[4.364, 8.603, 9.741], [9.3, 1.629, 3.707], [2.807, 3.345, 4.209], [7.671, 3.181, 9.155]], "In": [[3.515, 9.162, 4.521], [4.911, 5.956, 3.182], [2.12, 2.972, 9.902], [1.975, 8.994, 1.576], [1.501, 6.713, 4.261], [5.633, 9.018, 1.598], [10.636, 9.762, 4.509], [8.012, 5.616, 6.612], [4.784, 2.439, 6.655], [10.431, 4.095, 4.923], [9.119, 9.369, 1.607], [0.795, 1.321, 2.225], [5.201, 3.76, 0.782], [8.872, 8.907, 7.229], [8.538, 6.423, 3.478], [9.95, 3.78, 1.144], [2.286, 4.82, 7.224], [7.052, 1.054, 1.295], [7.649, 5.969, 0.384], [2.099, 6.485, 10.405], [2.244, 10.885, 8.272], [3.807, 0.941, 1.725], [10.799, 2.523, 7.471], [9.956, 0.642, 9.996], [5.078, 1.08, 9.574], [5.127, 5.423, 8.608], [6.473, 3.332, 3.75], [7.799, 1.177, 6.624], [5.66, 8.875, 7.179], [7.186, 9.144, 4.383]], "O": [[10.377, 1.864, 0.676], [3.568, 7.141, 4.148], [1.757, 4.817, 3.37], [9.122, 8.435, 3.521], [5.906, 5.302, 10.486], [6.976, 4.518, 8.012], [8.979, 1.867, 8.455], [8.905, 4.397, 10.16], [1.217, 4.201, 0.665], [2.544, 2.393, 2.635], [3.438, 1.785, 8.284], [0.813, 4.059, 8.618], [3.913, 9.752, 2.562], [9.451, 2.066, 5.494], [4.648, 7.432, 8.267], [1.525, 6.622, 1.551], [4.289, 4.409, 7.003], [0.24, 7.033, 9.671], [1.999, 0.086, 1.078], [3.818, 2.366, 10.895], [9.895, 9.529, 9.115], [1.459, 3.623, 5.653], [5.38, 9.655, 5.323], [0.08, 9.096, 0.5], [1.022, 0.98, 6.747], [1.742, 6.582, 6.374], [6.436, 4.879, 2.164], [8.446, 10.385, 5.617], [8.032, 2.345, 2.634], [9.781, 4.354, 6.944], [4.312, 10.127, 8.685], [8.355, 10.764, 0.119], [9.294, 6.831, 7.786], [1.2, 0.428, 4.202], [4.506, 4.161, 4.236], [7.157, 10.167, 2.498], [7.871, 4.846, 4.672], [0.855, 1.326, 9.279], [10.725, 8.874, 6.314], [6.417, 7.515, 3.042], [1.371, 8.713, 3.61], [9.953, 0.06, 2.9], [5.93, 8.297, 10.651], [9.202, 5.551, 1.756], [7.292, 7.671, 6.116], [10.564, 2.974, 3.152], [7.237, 9.755, 8.216], [2.718, 10.252, 6.097], [6.382, 2.052, 5.369], [3.294, 1.75, 5.259], [5.31, 10.937, 0.437], [3.102, 5.068, 9.351], [6.7, 2.471, 10.595], [5.436, 2.153, 2.237], [6.32, 1.79, 8.041], [10.396, 6.174, 4.664], [8.427, 7.873, 0.304], [3.251, 8.078, 0.148], [3.651, 5.106, 1.512], [1.586, 9.178, 9.195]], "Si": [[2.046, 5.075, 1.795], [2.059, 0.711, 5.529], [0.175, 8.689, 9.825]], "Zn": [[10.134, 5.354, 8.888], [10.874, 6.97, 6.655], [7.593, 9.171, 10.021]]}}, "run_times": ["r²SCAN response to a field in our DFT code, 4 runs (98 to 100 atoms): 27 to 32 s each on one H100."]}